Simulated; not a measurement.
{"what": "The passage of one H₂O molecule from the gas through monolayer 1H-MoS₂ with a 21.8° tilt boundary of pentagons and heptagons, with S–S bonds.", "series": ["Gases through monolayer 1H-MoS₂ with a 21.8° tilt boundary of pentagons and heptagons, with S–S bonds (the gas changes)", "H₂O through openings in monolayer 1H-MoS₂ (the opening changes)"], "method": "Plane-wave PAW DFT in VASP 6.6.1, with Gaussian smearing of 0.01 eV, and a correction of the energy for the cell's dipole. Structures, and every value that names no other method, are from r²SCAN+rVV10 on Γ alone, at its own lattice constant. Structures, paths and vibrations are on quicker settings (450 eV, coarser grids and softer datasets), and the values under energies are single points at 500 eV. At each minimum and top the next lower total moment was tried too. So was the next higher, if the free guest and the empty sheet have that much, if moments were opposed, or if the gap for turning a spin was under 1.2 eV. Where a low-lying state had two or more unpaired electrons on separate atoms, one start with those opposed was tried as well. The values of HSE06+D3(BJ), rev-vdW-DF2, RPBE+D3(0) are single points at those structures, from r²SCAN+rVV10's lowest spin state and any of another total within 0.4 eV, and not their own minima or saddles. D3 is added by the library dftd3, with no three-body term. Each value under energies includes the change that r²SCAN+rVV10 gave on a shifted 2×2 k-mesh. The periodic cell is neutral, with one guest, and the sheet free-standing, with no substrate or field. Spin is collinear, with no spin–orbit coupling. Energies are static, with no zero-point or thermal terms, except where they say so.", "search": "The learned potential PET-MAD-S 1.6 proposed the structures. It relaxed the gas from 36 random places and turns within the sheet, each at a fixed height and within 2.3 Å of the defect's middle, and from ten above it. From 6 of the lowest of those in which the gas and the sheet stayed whole, it pulled the gas out to both sides, which gave 1 whole way through. r²SCAN+rVV10 followed the lowest from end to end, by our own optimiser: each image was relaxed across the path, with a spring to its proposed place, and the saddles of any highest humps were then converged with no spring. A saddle's order was tested only in the gas's own vibrations. Minima were relaxed in r²SCAN+rVV10 with every atom free and the cell fixed. No way was tried on which the gas comes out in pieces or changes atoms with the sheet, and reactions weren't searched for, so a lower route or minimum may exist.", "lab_check": "This kind missed four of its five marks against measurements, in r²SCAN+rVV10, one of them only for want of two rates. The barriers out of bilayer silica's cage for Ar, Kr and Xe are 1% under, 11% over and 22% over those that we infer from release temperatures on Ru (Zhong et al., Adv. Funct. Mater. 29, 1806583), so their rise from Ar to Xe is 57% too steep. Ten wells on graphene are 19% deeper in all than values scaled from graphite's, and neon's twice as deep. Three wells' heights are within 4%. Of twelve measured limits on rates through perfect sheets, ten are met, and for two we have no rate. We found no measured barrier for a known vacancy, boundary or hole, so those are unchecked.", "known_errors": "The search can miss a lower path or minimum. Eight random cases were searched again, harder and from another seed: seven gave the same within 2 meV, and one a top 16% higher. In cells 1.8 times as large, three cases on graphene and h-BN had tops and wells within 7%. The other functionals are at the main one's lattice constant, so part of their spread is strain. In graphene and h-BN, RPBE gains about 0.8 eV for each Å by which the sheet's bonds lengthen in all, which can be most of a low barrier, and rev-vdW-DF2 a third of that. On the chalcogenides that turns the relaxations' noise into up to 0.01 eV, or all of helium's well. ", "definitions": "Energies count from the free, relaxed gas and the empty sheet, unless they say otherwise. The path runs from above the sheet to below it. A height is that of the gas's centre of mass over the sheet's middle plane, as that lies about the opening. A well is a minimum in which the gas is whole, and none of its atoms lies within 1.2 times their covalent radii's sum of one of the sheet's. A minimum that fails that test counts as bonded, but for a noble gas's. The energy that is simply called the well's is that of the lowest before the path's first hump, or where the faces are alike, of any deeper one after its last, whose mirror image would come first. One within the opening is any between the first and last humps, and can lie outside the sheet. The contacts are the shortest, and the tightest for the atoms' covalent radii, and needn't be whole shells. An element's widening is the mean move, away from the gas and within the sheet's plane, of its atom that is nearest to the gas and any up to 0.3 Å further. A tilt is the angle of the line from its O to the mean of its H from the upward normal.", "empty_sheet": {"cell": "Mo40S80", "lattice_constant_A": 3.176, "faces_are_alike": true, "widest_straight_channel_radius_to_the_nuclei_A": 2.02, "cell_moment_muB": 0, "gap_between_the_cells_levels_at_Γ_eV": {"r²SCAN+rVV10": 0.1, "HSE06+D3(BJ)": 0.57}, "about": "The cell holds two opposed boundaries, 10.5 Å apart. Its sides were relaxed beforehand in another program (our DFT code), and scaled to this lattice constant. The second boundary has the other element's like bonds, and the gap can be its."}, "free_gas": {"bonds_A": ["O–H 0.964", "O–H 0.964"], "moment_muB": 0}, "outcome": "The gas bonds to the opening on its way, so it may stay there, and block it or react further, instead of passing. On the way one of the gas's own bonds stretches to 2.2 Å, and then forms again. The search met a minimum in which the gas has broken, 2.08 eV over the free gas in r²SCAN+rVV10, which includes any change in the sheet's own form.", "energies": {"top_over_the_free_gas_eV": {"r²SCAN+rVV10": 3.05, "HSE06+D3(BJ)": 3.23, "rev-vdW-DF2": 2.91, "RPBE+D3(0)": 3.39}, "well_over_the_free_gas_eV": {"r²SCAN+rVV10": -0.228, "HSE06+D3(BJ)": -0.219, "rev-vdW-DF2": -0.201, "RPBE+D3(0)": -0.172}, "bonded_minimum_over_the_free_gas_eV": {"r²SCAN+rVV10": 2.08, "HSE06+D3(BJ)": 2.18, "rev-vdW-DF2": 2.08, "RPBE+D3(0)": 2.44}, "top_over_the_well_eV": {"r²SCAN+rVV10": 3.28, "HSE06+D3(BJ)": 3.45, "rev-vdW-DF2": 3.11, "RPBE+D3(0)": 3.56}}, "agreement": {"top_over_the_free_gas": "The 4 functionals span 0.48 eV (16% of r²SCAN+rVV10's value), and agree on the sign.", "well_over_the_free_gas": "The 4 functionals span 0.056 eV (25% of r²SCAN+rVV10's value), and agree on the sign."}, "the_gas's_vibrations_per_cm": {"about": "Harmonic, with the sheet held still, and negative where imaginary. Those under about 100 are within the noise.", "free": [1612, 3812, 3924], "at_the_top": [372, 552, 602, 763, 1032, 1068, 1302, 2590], "along_the_path": -957}, "what_zero_point_energy_would_add_to_the_top_eV": -0.066, "well_before_the_top": {"height_A": 4.07, "from_the_axis_A": 0.04, "tilt_degrees": 82, "own_bonds_A": ["O–H 0.966", "O–H 0.966"], "closest_contacts_A": ["H to S 2.84", "O to S 3.19", "O to S 3.20", "H to S 2.94", "O to S 3.35", "O to S 3.36"], "bader_charge_e": 0.0, "largest_move_of_a_sheet_atom_A": 0.01, "cell_moment_muB": 0, "gap_between_the_cells_levels_at_Γ_eV": {"r²SCAN+rVV10": 0.11, "HSE06+D3(BJ)": 0.58}}, "bonded_minimum": {"height_A": -0.81, "from_the_axis_A": 0.66, "tilt_degrees": 157, "own_bonds_A": ["O–H 2.144", "O–H 0.969"], "closest_contacts_A": ["O to Mo 2.02", "O to Mo 2.06", "H to S 1.34"], "bader_charge_e": -0.61, "largest_move_of_a_sheet_atom_A": 1.1, "sheet_bonds_opened": ["Mo–S from 2.46 to 3.86 Å"], "cell_moment_muB": 0, "gap_between_the_cells_levels_at_Γ_eV": {"r²SCAN+rVV10": 0.1, "HSE06+D3(BJ)": 0.56}}, "top_of_the_path": {"height_A": 0.34, "from_the_axis_A": 0.39, "tilt_degrees": 12, "own_bonds_A": ["O–H 1.019", "O–H 1.237"], "closest_contacts_A": ["O to Mo 2.07", "O to Mo 2.11", "H to S 1.55"], "bader_charge_e": -0.25, "widening_A": {"Mo": 0.19, "S": 0.36}, "largest_move_of_a_sheet_atom_A": 0.54, "cell_moment_muB": 0, "gap_between_the_cells_levels_at_Γ_eV": {"r²SCAN+rVV10": 0.06, "HSE06+D3(BJ)": 0.51}, "energy_of_deforming_the_sheet_alone_eV": 1.69}, "path": {"about": "In r²SCAN+rVV10 on the quicker settings and the coarser mesh, with the smearing's entropy. Here energies count from the first image, in which the gas is already near the sheet, at about -0.11 eV from the free gas. The images include the saddles that were climbed. The others are only roughly relaxed, on springs, and can lie a few per cent over those. Of two humps that mirror each other only one was climbed. ", "images_height_A": [5.2, 4.49, 3.79, 3.18, 2.57, 2.01, 1.47, 1.07, 0.62, 0.26, 0.34, -0.02, -0.4, -0.32, -0.68, -1.14, -1.6, -2.12, -2.68, -3.34, -3.85, -4.47, -5.18], "images_eV": [0.0, -0.08, -0.07, 0.63, 2.16, 2.51, 2.83, 2.25, 2.18, 2.55, 3.14, 2.37, 2.71, 2.58, 2.17, 2.32, 2.79, 2.48, 1.96, 0.4, -0.09, -0.09, -0.01], "images_tilt_degrees": [87, 87, 96, 80, 48, 40, 13, 27, 22, 12, 12, 92, 127, 168, 158, 153, 160, 135, 124, 90, 92, 85, 83], "saddles": [{"height_A": 1.47, "eV": 2.83}, {"height_A": 0.34, "eV": 3.14}]}, "structures": {"about": "Cartesian positions in Å, from r²SCAN+rVV10, of the guest and then of 30 of the sheet's atoms about its way.", "cell": [[16.949, 0.0, 0.0], [0.0, 20.992, 0.0], [0.0, 0.0, 17.0]], "empty": ["Mo -0.55 2.24 0.00", "S -1.19 3.99 1.55", "S -1.19 3.99 -1.54", "S -1.87 1.03 1.67", "S -1.87 1.03 -1.67", "S 1.22 1.80 1.53", "S 1.22 1.80 -1.53", "Mo 2.41 3.28 0.00", "Mo -0.55 -2.24 0.00", "S 1.22 -1.80 1.53", "S 1.22 -1.80 -1.53", "S -1.87 -1.03 1.67", "S -1.87 -1.03 -1.67", "S -1.20 -3.99 1.54", "S -1.20 -3.99 -1.55", "S -4.80 0.00 1.56", "S -4.80 0.00 -1.56", "Mo 2.41 -3.28 0.00", "S 1.80 -5.02 1.56", "S 1.80 -5.02 -1.56", "Mo -3.04 -4.36 0.00", "Mo -3.67 1.41 0.00", "Mo 4.80 1.41 0.00", "Mo 4.80 -1.41 0.00", "S 4.20 -3.06 1.60", "S 4.20 -3.06 -1.60", "Mo 1.90 0.00 0.00", "S 3.68 0.00 1.56", "S 3.68 0.00 -1.56", "Mo -3.67 -1.41 0.00"], "well_before_the_top": ["O -0.03 0.01 4.07", "H 0.59 0.76 4.09", "H 0.52 -0.77 4.20", "Mo -0.55 2.24 0.01", "S -1.20 3.99 1.55", "S -1.20 3.99 -1.54", "S -1.88 1.03 1.68", "S -1.87 1.03 -1.67", "S 1.22 1.81 1.53", "S 1.21 1.80 -1.53", "Mo 2.41 3.28 0.00", "Mo -0.55 -2.23 0.01", "S 1.22 -1.81 1.53", "S 1.21 -1.80 -1.53", "S -1.88 -1.03 1.67", "S -1.87 -1.03 -1.67", "S -1.20 -3.99 1.55", "S -1.20 -3.99 -1.54", "S -4.80 0.00 1.56", "S -4.80 0.00 -1.56", "Mo 2.41 -3.28 0.00", "S 1.80 -5.02 1.56", "S 1.80 -5.02 -1.56", "Mo -3.04 -4.36 0.00", "Mo -3.67 1.41 0.00", "Mo 4.80 1.41 0.00", "Mo 4.80 -1.41 0.00", "S 4.20 -3.06 1.60", "S 4.20 -3.06 -1.60", "Mo 1.90 0.00 0.01", "S 3.68 0.00 1.57", "S 3.68 0.00 -1.56", "Mo -3.67 -1.41 0.00"], "bonded_minimum": ["O 0.32 -0.53 -0.84", "H 1.60 -1.33 -2.36", "H -0.05 0.00 -1.57", "Mo -0.55 2.36 0.02", "S -1.20 4.04 1.60", "S -1.18 4.10 -1.51", "S -1.79 0.94 1.53", "S -1.88 1.06 -1.77", "S 1.22 2.01 1.64", "S 1.28 2.06 -1.49", "Mo 2.44 3.43 0.10", "Mo -0.57 -2.34 -0.45", "S 1.21 -1.87 1.21", "S 1.18 -2.61 -2.27", "S -1.81 -1.13 1.37", "S -2.08 -1.07 -1.97", "S -1.16 -3.95 1.29", "S -1.28 -4.20 -1.78", "S -4.76 -0.03 1.49", "S -4.85 0.06 -1.64", "Mo 2.43 -3.43 -0.24", "S 1.77 -5.03 1.44", "S 1.86 -5.27 -1.69", "Mo -3.06 -4.39 -0.14", "Mo -3.65 1.41 -0.06", "Mo 4.78 1.43 0.07", "Mo 4.75 -1.41 -0.06", "S 4.11 -3.09 1.47", "S 4.27 -3.08 -1.71", "Mo 1.86 0.35 0.12", "S 3.65 -0.02 1.62", "S 3.57 0.08 -1.50", "Mo -3.72 -1.43 -0.15"], "top_of_the_path": ["O 0.07 -0.39 0.40", "H -0.60 0.32 0.68", "H 0.57 -0.90 1.42", "Mo -0.69 2.46 0.10", "S -1.24 4.21 1.60", "S -1.23 4.09 -1.56", "S -1.91 1.19 1.68", "S -1.86 1.04 -1.55", "S 1.23 1.89 1.57", "S 1.18 1.76 -1.37", "Mo 2.41 3.34 0.03", "Mo -0.61 -2.38 0.18", "S 1.32 -2.17 1.91", "S 1.29 -1.90 -1.36", "S -2.03 -1.28 1.88", "S -1.88 -1.06 -1.54", "S -1.23 -4.16 1.63", "S -1.19 -4.00 -1.48", "S -4.81 0.03 1.62", "S -4.78 0.00 -1.50", "Mo 2.47 -3.40 0.10", "S 1.83 -5.16 1.60", "S 1.82 -5.04 -1.53", "Mo -3.05 -4.40 0.03", "Mo -3.69 1.45 0.06", "Mo 4.79 1.42 0.05", "Mo 4.79 -1.42 0.07", "S 4.27 -3.12 1.66", "S 4.19 -3.07 -1.54", "Mo 2.08 -0.01 0.11", "S 3.76 0.01 1.69", "S 3.70 -0.01 -1.54", "Mo -3.70 -1.43 0.09"]}, "run_times": ["r²SCAN+rVV10 relaxations of the perfect sheet's unit in VASP, at eight lattice constants (3 atoms): 1,317 s on 8 vCPUs (AMD EPYC).", "r²SCAN+rVV10 relaxation in VASP, with any trials of other spin states, 6 runs (120 to 123 atoms): 12,898 to 32,000 s each on 32 vCPUs (AMD EPYC, Intel Xeon).", "r²SCAN+rVV10 relaxation in VASP, with any trials of other spin states (3 atoms): 185 s on 8 vCPUs (AMD EPYC).", "a search for resting places and paths, by the learned potential PET-MAD-S 1.6 (123 atoms): 2,616 s on 8 vCPUs (AMD EPYC).", "r²SCAN+rVV10 relaxation of one image across its path, in VASP, 23 runs (123 atoms): 1,321 to 6,155 s each on 16 vCPUs (AMD EPYC, Intel Xeon).", "r²SCAN+rVV10 search for a saddle in VASP, which didn't settle, 2 runs (123 atoms): 14,296 to 27,234 s each on 32 vCPUs (AMD EPYC).", "r²SCAN+rVV10 search for a saddle in VASP, with the guest's vibrations and any trials of other spin states there, 2 runs (123 atoms): 7,110 to 13,960 s each on 32 vCPUs (AMD EPYC).", "single points in VASP, with any trials of other spin states, by r²SCAN+rVV10, rev-vdW-DF2, RPBE+D3(0), 3 runs (120 to 123 atoms): 23,058 to 39,718 s each on 16 vCPUs (AMD EPYC).", "single points in VASP, with any trials of other spin states, by r²SCAN+rVV10, HSE06+D3(BJ), 3 runs (123 atoms): 26,810 to 36,440 s each on 32 vCPUs (AMD EPYC, Intel Xeon).", "single points in VASP, with no result as it passed its time limit: 54,004 s on 16 vCPUs (AMD EPYC).", "single points in VASP, with any trials of other spin states, by r²SCAN+rVV10, rev-vdW-DF2, RPBE+D3(0) (123 atoms): 31,209 s on 32 vCPUs (AMD EPYC).", "single points in VASP, with any trials of other spin states, by r²SCAN+rVV10 (120 atoms): 26,575 s on 16 vCPUs (Intel Xeon).", "the guest's vibrations by finite differences, in r²SCAN+rVV10, in VASP (3 atoms): 719 s on 8 vCPUs (AMD EPYC).", "single points in VASP, with any trials of other spin states, by r²SCAN+rVV10, rev-vdW-DF2, RPBE+D3(0) (3 atoms): 372 s on 8 vCPUs (AMD EPYC).", "single points in VASP, with any trials of other spin states, by r²SCAN+rVV10, HSE06+D3(BJ) (3 atoms): 289 s on 8 vCPUs (AMD EPYC).", "a hybrid's single point in VASP, with no result as it passed its time limit: 54,004 s on 32 vCPUs (AMD EPYC).", "single points in VASP, with any trials of other spin states, by r²SCAN+rVV10, HSE06+D3(BJ) (120 atoms): 49,395 s on 60 vCPUs (Intel Xeon).", "single points in VASP, with any trials of other spin states, by r²SCAN+rVV10 (3 atoms): 125 s on 8 vCPUs (AMD EPYC)."]}